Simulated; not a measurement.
{"formula": "Zn(N3)2", "space_group": "P2_1/c", "property": "point defect", "of": {"defect": "N vacancy", "site": ["N", "4e", 0.4065, 0.5677, 0.8233]}, "method": {"name": "r²SCAN+rVV10 supercell at one k-point, searched from several starting structures in PBEsol, corrected for its size, and set against HSE06's band edges", "program": "VASP 6.6.1, with our DFT code for the band edges and the permittivity, and pydefect 0.10.1 for the correction", "known_error": "Seven anion vacancies' levels were 0.6 eV from measured ones on average; formation energies were 0.5 eV off for Schottky and Frenkel pairs, nearly all in halides, and a like calculation of neutral oxygen vacancies was 0.8 eV off."}, "notes": ["The remaining notes are on the crystal's structure and ground state.", "r²SCAN makes azides too stable beside N₂. So an azide can seem stable though the real one would release energy by giving off N₂.", "The gap in r²SCAN+rVV10 is typically 20 to 30% too narrow, by our tests."], "caution": "Some of these results are doubtful; see the notes after them.", "values": {"host_band_gap_eV": 4.91, "stable_charges": [1, 0, -1], "transition_levels": [{"charges": "+1/0", "above_valence_band_eV": 3.29, "below_conduction_band_eV": 1.62}, {"charges": "0/-1", "above_valence_band_eV": 3.77, "below_conduction_band_eV": 1.13}], "formation_energy_with_fermi_level_at_valence_band_top_eV": {"+1": -2.99, "0": 0.3, "-1": 4.07}, "formation_energy_with_fermi_level_in_mid_gap_eV": -0.54, "growth_for_these_energies": {"chemical_potentials_from_elements_at_0_K_eV": {"N": 0.0}, "in_equilibrium_with": ["the phases into which the crystal would decompose, in its place", "solid Zn₃N₂ from the Materials Project"]}, "unpaired_electrons": {"+1": 0, "0": 1, "-1": 0}, "capture_of_a_carrier": {"charge_before": 0, "captures": "hole", "zero_phonon_line_eV": 3.29, "relaxation_energy_eV": 1.77, "mean_phonon_energy_meV": 88, "huang_rhys_factor": null, "classical_barrier_to_nonradiative_capture_eV": 0.32, "emission_peak_if_radiative_eV": 1.52, "emission_width_at_300_K_eV": 0.96}}, "structure": {"cell": {"a": 3.433, "b": 16.053, "c": 7.275, "beta": 111.31}, "sites": [["Zn", "4e", 0.0558, 0.0847, 0.1026], ["N", "4e", 0.1604, 0.5378, 0.6741], ["N", "4e", 0.1965, 0.74, 0.6392], ["N", "4e", 0.2962, 0.7016, 0.2324], ["N", "4e", 0.3633, 0.0961, 0.5355], ["N", "4e", 0.3938, 0.6386, 0.3318], ["N", "4e", 0.4065, 0.5677, 0.8233]], "relaxed_in": "r²SCAN+rVV10", "starting_structure": "a calculated one from the Materials Project"}, "ground_state": {"method": "r²SCAN+rVV10", "program": "our DFT code", "energy_above_hull_meV_per_atom": 405, "magnetic_order": "none"}, "notes_on_the_results": {"notes": ["Charges from +3 to −1 were calculated, in a supercell of 112 atoms whose images lie 9.1 Å apart. There, at one mean-value k-point, away from Γ, VASP relaxed 16 defect structures with PBEsol, and then, with r²SCAN+rVV10, the best at each charge that the defect held. A relaxation stops, often at its first step in the second functional, once it is predicted to gain under 4 meV more in the first or 8 meV in the second, and that gain is counted. One that runs out of steps may have up to 50 meV left. The size correction (after Kumagai and Oba) uses a static permittivity of 3.7 to 7.2 by axis. Of three sites it is on the one that is lowest at a charge of +1, by 0.01 and 0.89 eV in PBEsol. Its other charges were started only there, and on another site its levels may differ. Of the six sites that N has, only three were calculated.", "Aligned by the mean electrostatic potential, HSE06's valence-band top lies 0.51 eV below r²SCAN+rVV10's, and its conduction-band bottom 0.52 eV above r²SCAN+rVV10's, whose gap is 3.88 eV with the supercell's settings. Unless it is said below, a deep level stays put while those edges move, so its depth changes by that edge's shift.", "At a charge of +1, its 2 nearest N (at first 1.14 to 1.21 Å away) move by 0.4 to 0.8 Å inwards. At a charge of 0, with one unpaired electron and 57% of the atoms' spin on one N, its 2 nearest N (at first 1.14 to 1.21 Å away) move by 0.3 to 0.8 Å inwards. At a charge of −1, its 2 nearest N (at first 1.14 to 1.21 Å away) move by 0.5 to 0.7 Å inwards.", "By these energies the crystal can't form from N₂ at 1000 K and 1 bar (−1.03 eV for N), so, of the growths that its competing phases allow, the one that needs the least of that gas is taken, whether or not it is the best. These energies put the crystal 370 meV per atom above its competing phases of other formulas, so it is taken as level with them, which narrows the chemical potentials' range or fixes them.", "At a charge of 0 the defect can capture a hole from the valence-band top, which frees 3.29 eV. The atoms then move, by 12.1 amu^½ Å in mass-weighted distance, and give 1.77 eV to phonons, so the emission peaks at 1.52 eV. Of that relaxation, 0.29 eV is the correction for the cell's size, mostly for the ions' polarisation beyond it. The motion and its forces are only those within the cell. By the forces that set off that motion, the phonons' mean energy is 88 meV, and so the Huang–Rhys factor is 20. That makes the band 0.93 eV wide at half its height in the cold, and 0.96 eV at 300 K. The two states' parabolas cross 0.32 eV up, which is the classical barrier to capture without light. Any error in HSE06's gap passes into these energies. Stiff modes rule the phonons' mean energy, and far softer ones the atoms' motion, so that Huang–Rhys factor can't be trusted. The hole is taken from its band's edge, though by this method it first traps itself in this crystal, by 0.77 eV, which would lower the zero-phonon line by as much. In our tests in GaN, this method's emission peaks were 0.15 to 0.9 eV too low.", "With the Fermi level less than 2.99 eV above the valence-band top, or less than 0.84 eV below the conduction-band bottom, its energy is below zero, so it would form until it had pushed the Fermi level back. No growth is in equilibrium with so unstable a crystal. Its own atoms' chemical potentials are on average 0.37 eV higher than those that are used, and one element's may be several times that, which would shift the formation energies, but not the levels.", "By this method, the last electron at a charge of −1 is bound hardly more deeply, if at all, than one that traps itself in the perfect crystal, which gains 1.44 eV with its self-interaction avoided. So it may belong or pass to the host, and that charge may not be stable. HSE06 often makes so wide a gap too narrow, by a few tenths of an eV or, in the widest, by over 2 eV, so levels may lie further from one edge or both than is given, and one just inside the true gap may be missed. The edges' error also passes into the formation energies of charged states, and of those with a shallow or localised carrier."]}, "run_times": {"this_property": ["Our DFT code, r²SCAN single point, 2 runs (28 atoms): 15 s (28 k-points) and 26 s (120 k-points) on 4 vCPUs (Intel Xeon).", "Our DFT code, r²SCAN single point with band energies, 2 runs (28 atoms): 10 s (48 k-points, bands at 4 k-points) and 17 s (28 k-points, bands at 75 k-points) on 16 vCPUs.", "Our DFT code, r²SCAN single point with band energies, 2 runs (28 atoms, 28 k-points): 17 s (bands at 36 k-points) and 17 s (bands at 10 k-points) on 4 vCPUs (Intel Xeon 6975P-C).", "Our DFT code, HSE06 single point with band energies (28 atoms, 18 k-points, bands at 5 k-points): 2.5 min on 16 vCPUs (AMD EPYC).", "Our DFT code, r²SCAN DFPT Γ-point phonons, permittivity and Born charges with their ground state (28 atoms, 28 k-points, further k-points of its own for the field's response): 2.4 min on 4 vCPUs (AMD EPYC 9R45).", "pydefect, finite-size charge corrections, 17 runs: 2 to 4 s each on 4 vCPUs, summing to 41 s.", "Its runs, timed or not, include those on the perfect crystal, and any on an element, but not those behind its hull of competing phases."]}}